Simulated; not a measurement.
{"formula": "LaBi2RuO8", "space_group": "Cmmm", "property": "Mössbauer parameters", "of": {"nucleus": "99Ru"}, "method": {"name": "r²SCAN", "program": "dft", "known_error": "In our tests its isomer shifts missed 11 measured ones by 0.06 mm/s on average, of a range of 1.9."}, "notes": ["The parameters are for atoms at rest. Velocities are for the γ ray of 89.4 keV. The coupling is eQVzz, for the excited level's tabulated quadrupole moment Q of +231 mb (Stone, IAEA, INDC(NDS)-0833, 2021).", "The isomer shift is against Ru metal, from the density at the nucleus by a straight line that is fitted to the measured shifts of 11 sites. Four of those are complex ions, which we calculated in salts of our own choice. We haven't compared this nucleus's calculated couplings with measured ones.", "Spin–orbit coupling is left out, which can move the gradients at and beside Bi. In our tests it moved some heavy elements' by next to nothing, and Bi's in Bi₂Se₃ by over half."], "values": {"sites": {"Ru": {"isomer_shift_mm_per_s": 0.31, "quadrupole_coupling_mm_per_s": 0.7, "Vzz_1e21_V_per_m2": 9.1, "asymmetry": 0.04, "Vzz_axis": "along a"}}}, "structure": {"cell": {"a": 7.176, "b": 7.493, "c": 6.843}, "sites": [["La", "2a", 0, 0, 0], ["Bi", "4l", 0, 0.5, 0.2529], ["Ru", "2d", 0, 0, 0.5], ["O", "4i", 0, 0.3238, 0], ["O", "4j", 0, 0.2388, 0.5], ["O", "8o", 0.1857, 0, 0.2883]], "relaxed_in": "r²SCAN", "starting_structure": "a calculated one from the Alexandria database"}, "ground_state": {"method": "r²SCAN", "program": "dft", "energy_above_hull_meV_per_atom": 142, "magnetic_order": "none"}, "notes_on_the_results": {"notes": ["By Löwdin's projections, Ru's d orbitals hold 5.93 electrons, and dxy + dx²−y² − (dxz + dyz)/2 − dz² is −0.11, with z along the axis of Vzz. These counts move charge from anions to cations, so they compare only between sites with like neighbours, and to about 0.03 electron. A positive imbalance makes Vzz more positive, but uneven p orbitals, which aren't counted, often outweigh it."]}, "run_times": {"this_property": ["r²SCAN single point with electric field gradients, 2 runs (12 atoms): 9 s (500 k-points) and 11 s (1,008 k-points) on 16 vCPUs (AMD EPYC).", "r²SCAN single point (12 atoms, 490 k-points): 38 s on 4 vCPUs (AMD EPYC).", "Together these used 7.9 vCPU-minutes."]}}